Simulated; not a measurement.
{"formula": "CaU2Si2O10(OH)2·5H2O", "space_group": "P2_1", "property": "a calculation that gave no result", "of": {"calculation": "the study of a defect", "settings": {"put": "vacancy", "on": "Si", "light": true}}, "method": {"name": "the study of a defect, for the crystal as relaxed in r²SCAN", "program": "VASP 6.6.1"}, "notes": ["The remaining notes are on the crystal's structure and ground state.", "Where empty 5f levels set the gap, that in r²SCAN can be far narrower than a hybrid functional's, and we haven't tested it against measurement.", "With spin–orbit coupling a gap in r²SCAN is usually too narrow, so it needn't be nearer the real one than the gap without."], "caution": "The crystal's structure or ground state is in some doubt; see the notes after the results.", "structure": {"cell": {"a": 6.676, "b": 7.012, "c": 15.833, "beta": 97.88}, "sites": [["Ca", "2a", 0.2319, 0.0024, 0.2322], ["U", "2a", 0.3637, 0.1107, 0.9937], ["U", "2a", 0.3655, 0.0444, 0.4952], ["H", "2a", 0.03, 0.674, 0.3404], ["H", "2a", 0.0322, 0.4772, 0.6279], ["H", "2a", 0.0761, 0.6656, 0.1218], ["H", "2a", 0.1485, 0.6739, 0.8231], ["H", "2a", 0.1843, 0.4194, 0.7095], ["H", "2a", 0.1765, 0.8889, 0.71], ["H", "2a", 0.2147, 0.5722, 0.1972], ["H", "2a", 0.2647, 0.4039, 0.3061], ["H", "2a", 0.2837, 0.9401, 0.7999], ["H", "2a", 0.4198, 0.2628, 0.7932], ["H", "2a", 0.4332, 0.2432, 0.6959], ["H", "2a", 0.4583, 0.3511, 0.2652], ["Si", "2a", 0.1578, 0.5459, 0.4674], ["Si", "2a", 0.1582, 0.6098, 0.9628], ["O", "2a", 0.026, 0.0374, 0.477], ["O", "2a", 0.0276, 0.1134, 0.9826], ["O", "2a", 0.0407, 0.4279, 0.6869], ["O", "2a", 0.0672, 0.6035, 0.8603], ["O", "2a", 0.0769, 0.5502, 0.3639], ["O", "2a", 0.1516, 0.6928, 0.1782], ["O", "2a", 0.2642, 0.8363, 0.7583], ["O", "2a", 0.3105, 0.3464, 0.256], ["O", "2a", 0.3124, 0.3662, 0.482], ["O", "2a", 0.3147, 0.4351, 0.9901], ["O", "2a", 0.3146, 0.7197, 0.4956], ["O", "2a", 0.3147, 0.7879, 0.9805], ["O", "2a", 0.357, 0.026, 0.3799], ["O", "2a", 0.357, 0.1209, 0.8777], ["O", "2a", 0.375, 0.0936, 0.1091], ["O", "2a", 0.3807, 0.0656, 0.6103], ["O", "2a", 0.4424, 0.3356, 0.7426]], "relaxed_in": "r²SCAN", "starting_structure": "a calculated one from the Materials Project"}, "ground_state": {"method": "r²SCAN", "program": "our DFT code", "energy_above_hull_meV_per_atom": 0, "magnetic_order": "none"}, "notes_on_the_results": {"notes": ["The perfect supercell's relaxation ran out of time or didn't settle.", "The remaining notes are on the crystal's structure and ground state.", "The ground state's band edges weren't searched for again with spin–orbit coupling, so its gap with that may be too wide."]}, "run_times": {"this_calculation": ["Our DFT code, r²SCAN single point, 2 runs (68 atoms): 15 s (18 k-points) and 47 s (60 k-points) on 16 vCPUs (AMD EPYC).", "Our DFT code, HSE06 single point with band energies (68 atoms, 18 k-points, bands at 1 k-point): 6.1 min on 32 vCPUs (Intel Xeon).", "Our DFT code, r²SCAN single point with band energies (68 atoms, 36 k-points, bands at 4 k-points): 25 s on 16 vCPUs (AMD EPYC)."]}}